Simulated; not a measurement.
{"formula": "AlMoO3", "space_group": "P2_1/m", "property": "band gap", "method": {"name": "HSE06, without phonons or spin–orbit coupling", "program": "our DFT code", "known_error": "In our one test on a magnet of a 4d or 5d metal HSE06's gap was about 2 eV wider than the measured one, and in 44 magnetic insulators of 3d metals it missed by 0.7 eV on average."}, "notes": ["Whether the gap is direct is judged in the zone of the magnetic cell, which is twice as large as the crystal's primitive cell and folds its bands.", "Excitations within a partly filled d shell can absorb light far below this gap.", "An atomic sphere holds only a third to three quarters of a 4d or 5d ion's spin.", "The remaining notes are on the crystal's structure and ground state.", "The gap in r²SCAN+U may be too narrow, but a U on Mo or W can also open a gap in a crystal that is really a metal.", "r²SCAN+U can choose the wrong magnetic order, or give one to a crystal that really has none.", "In r²SCAN+U, our DFT code puts Mo₂O₃, of which our lists have no measured sample, 0.2 eV per Mo below a mixture of Mo and MoO₂, while VASP, whose U acts on differently defined d orbitals, puts it 0.1 above. So the energy of a reaction in which trivalent Mo changes its valence is unsure by a few tenths of an eV per Mo, which can bear on the energy above the hull."], "caution": "Some of these results are doubtful; see the notes after them.", "structure": {"cell": {"a": 5.122, "b": 3.305, "c": 7.214, "beta": 102.64}, "sites": [["Al", "2e", -0.0018, 0.25, 0.1674], ["Mo", "2e", 0.5034, 0.25, 0.6748], ["O", "2e", 0.261, 0.25, 0.391], ["O", "2e", 0.6933, 0.25, 0.2356], ["O", "2e", 0.8741, 0.25, 0.891]], "relaxed_in": "r²SCAN+U (U = 2.7 eV on Mo)", "starting_structure": "a calculated one from the Alexandria database"}, "values": {"band_gap_eV": 3.03, "gap_type": "indirect", "least_direct_gap_eV": 3.09, "sizes_of_the_largest_moments_within_atomic_spheres_μB": {"Mo": 1.65}}, "ground_state": {"method": "r²SCAN+U", "program": "our DFT code", "energy_above_hull_meV_per_atom": 89, "band_gap_eV": 3.44, "magnetic_order": "antiferromagnetic"}, "notes_on_the_results": {"notes": ["HSE06 can hold up moments and open a false gap in a compound of a 4d or 5d metal that is really a metal, as many ruthenates and molybdates are.", "The remaining notes are on the crystal's structure and ground state.", "A U works against bonds between atoms of Mo or W, and favours moments in their place: in our tests with r²SCAN, it removed the pairs of MoO₂'s measured structure, and took the real La₂Mo₂O₇ from 9 to 67 meV per atom above the hull. Here such atoms have moments and lie near enough to bond, so those moments, the structure and any gap may be false, and the crystal may seem more stable than it is."]}, "run_times": {"this_property": ["Our DFT code, HSE06 single point with band energies (20 atoms, 24 k-points, bands at 7 k-points, spin-polarised): 66 s on 16 vCPUs (Intel Xeon).", "Our DFT code, PBEsol+U single point (20 atoms, 15 k-points, spin-polarised): 5 s on 4 vCPUs (AMD EPYC 9R45).", "Our DFT code, HSE06 single point (20 atoms, 24 k-points, spin-polarised): 90 s on 16 vCPUs (Intel Xeon).", "Together these used 42 vCPU-minutes."]}}